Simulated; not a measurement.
{"formula": "Cu5AuGa2", "space_group": "I4/mmm", "property": "orbital make-up of the electronic states", "method": {"name": "r²SCAN, with Löwdin's projections of the states", "program": "our DFT code", "known_error": "In our tests on 61 crystals, our DFT code and VASP agreed within 0.05 eV on a centre and 1 point on a share nine times in ten, but another choice of orbitals often changes a share by 10 to 60% of itself, and typically moves a centre by 0.1 eV, or by 0.3 for an early metal's d and 0.7 for a metal's p."}, "notes": ["Our DFT code projects the states on free atoms' orbitals, made orthogonal by Löwdin's method, and our own script averages over energy, so counts and shares are approximate.", "A shell's centre is the mean energy of the middle 80% of its filled states, over all its element's atoms, and its marks are the means around their 10% and 90% points. Its count includes its share of the bonds, so a formally empty shell has one too.", "Energies are from the Fermi level, and states are counted down to −12 eV, or −17 for Ga 4s and Ga 4p. A shell may have gaps between its marks, so its centre is a mean and needn't be a level. Weight in a distant band can pull a mark far out, and the centre too.", "Densities of states are of both spins, and are converged to about 5%, except beside narrow peaks and in dips. Those at the Fermi level are averaged over about 0.1 eV, so beside a steep edge they take in its tail.", "The rest of the states lies in shells that aren't named, such as most elements' outer s, or in no orbital, as between the atoms. Most metals' empty p shells aren't projected on, so their neighbours' counts and shares take in part of that weight.", "These states are calculated without spin–orbit coupling, which would split Au 5d."], "structure": {"cell": {"a": 5.363, "c": 7.268}, "sites": [["Cu", "2a", 0, 0, 0], ["Cu", "8f", 0.25, 0.25, 0.25], ["Au", "2b", 0, 0, 0.5], ["Ga", "4c", 0, 0.5, 0]], "relaxed_in": "r²SCAN", "starting_structure": "a calculated one from the Alexandria database"}, "values": {"filled_shells": {"Cu 3d": {"electrons_per_atom": 9.7, "centre_eV": -3.27, "lower_mark_eV": -4.7, "upper_mark_eV": -2.3}, "Au 5d": {"electrons_per_atom": 9.6, "centre_eV": -5.76, "lower_mark_eV": -7.0, "upper_mark_eV": -2.9}, "Ga 4s": {"electrons_per_atom": 1.4, "centre_eV": -7.14, "lower_mark_eV": -10.1, "upper_mark_eV": -1.7}, "Ga 4p": {"electrons_per_atom": 2.7, "centre_eV": -4.16, "lower_mark_eV": -7.9, "upper_mark_eV": -0.5}}, "states_at_the_fermi_level_per_eV_per_atom": 0.29, "mean_states_per_eV_per_atom_in_ranges_from_the_fermi_level": {"−1.5 to 0 eV": 0.33, "−0.3 to 0 eV": 0.3, "0 to 0.3 eV": 0.28, "0 to 1.5 eV": 0.25}, "shares_at_the_fermi_level_percent": {"Ga 4p": 42, "Cu 3d": 21, "Ga 4s": 7, "Au 5d": 5, "the rest": 25}, "states_at_the_fermi_level_per_eV_per_atom_of_its_element": {"Cu 3d": 0.099, "Au 5d": 0.11, "Ga 4s": 0.077, "Ga 4p": 0.49}}, "ground_state": {"method": "r²SCAN", "program": "our DFT code", "energy_above_hull_meV_per_atom": 46, "magnetic_order": "none"}, "notes_on_the_results": {"notes": ["Within 1.5 eV of the Fermi level the density of states, per eV and atom and averaged over about 0.1 eV, is highest (0.43) at −0.95 eV. Within 1.5 eV of the Fermi level it is lowest (0.23) at +1.40 eV.", "The remaining notes are on the crystal's structure and ground state.", "The crystal's relaxation began in space group I4mm with 8 atoms in the primitive cell, and ended within 0.03 Å of the higher symmetry of space group I4/mmm."]}, "run_times": {"this_property": ["Our DFT code, r²SCAN single point with density of states (8 atoms, 9×9×9 k-mesh, 17×17×17 k-mesh for the density of states): 34 s on 16 vCPUs (AMD EPYC)."]}}